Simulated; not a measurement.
{"formula": "Mg4PdAg2Au", "space_group": "R-3m", "property": "orbital make-up of the electronic states", "method": {"name": "r²SCAN, with Löwdin's projections of the states", "program": "our DFT code", "known_error": "In our tests on 61 crystals, our DFT code and VASP agreed within 0.05 eV on a centre and 1 point on a share nine times in ten, but another choice of orbitals often changes a share by 10 to 60% of itself, and typically moves a centre by 0.1 eV, or by 0.3 for an early metal's d and 0.7 for a metal's p."}, "notes": ["Our DFT code projects the states on free atoms' orbitals, made orthogonal by Löwdin's method, and our own script averages over energy, so counts and shares are approximate.", "A shell's centre is the mean energy of the middle 80% of its filled states, over all its element's atoms, and its marks are the means around their 10% and 90% points. Its count includes its share of the bonds, so a formally empty shell has one too.", "Energies are from the Fermi level, and states are counted down to −12 eV. A shell may have gaps between its marks, so its centre is a mean and needn't be a level. Weight in a distant band can pull a mark far out, and the centre too.", "Densities of states are of both spins, and are converged to about 5%, except beside narrow peaks and in dips. Those at the Fermi level are averaged over about 0.1 eV, so beside a steep edge they take in its tail.", "These states are calculated without spin–orbit coupling, which would split Au 5d."], "caution": "Some of these results are doubtful; see the notes after them.", "structure": {"cell": {"a": 4.6, "c": 22.6}, "sites": [["Mg", "6c", 0, 0, 0.1242], ["Mg", "6c", 0, 0, 0.3743], ["Pd", "3a", 0, 0, 0], ["Ag", "6c", 0, 0, 0.2522], ["Au", "3b", 0, 0, 0.5]], "relaxed_in": "r²SCAN", "starting_structure": "a calculated one from the Alexandria database"}, "values": {"filled_shells": {"Pd 4d": {"electrons_per_atom": 9.7, "centre_eV": -3.02, "lower_mark_eV": -4.1, "upper_mark_eV": -2.2}, "Ag 4d": {"electrons_per_atom": 9.9, "centre_eV": -5.45, "lower_mark_eV": -6.0, "upper_mark_eV": -4.4}, "Au 5d": {"electrons_per_atom": 9.8, "centre_eV": -5.07, "lower_mark_eV": -6.0, "upper_mark_eV": -4.2}}, "states_at_the_fermi_level_per_eV_per_atom": 0.26, "mean_states_per_eV_per_atom_in_ranges_from_the_fermi_level": {"−1.5 to 0 eV": 0.31, "−0.3 to 0 eV": 0.28, "0 to 0.3 eV": 0.27, "0 to 1.5 eV": 0.26}, "shares_at_the_fermi_level_percent": {"Pd 4d": 6, "Ag 4d": 2, "Au 5d": 2, "the rest": 90}, "states_at_the_fermi_level_per_eV_per_atom_of_its_element": {"Pd 4d": 0.12, "Ag 4d": 0.024, "Au 5d": 0.04}}, "ground_state": {"method": "r²SCAN", "program": "our DFT code", "energy_above_hull_meV_per_atom": 0, "magnetic_order": "none"}, "notes_on_the_results": {"notes": ["Within 1.5 eV of the Fermi level the density of states, per eV and atom and averaged over about 0.1 eV, is highest (0.33) at −0.65 eV. Within 1.5 eV of the Fermi level it is lowest (0.23) at the upper end of that range.", "The rest of the states lies in shells that aren't named, such as most elements' outer s, or in no orbital, as between the atoms. At the Fermi level it is so large that the named shells are a poor description. Most metals' empty p shells aren't projected on, so their neighbours' counts and shares take in part of that weight."]}, "run_times": {"this_property": ["Our DFT code, r²SCAN single point with density of states (8 atoms, 9×9×9 k-mesh, 17×17×17 k-mesh for the density of states): 20 s on 16 vCPUs (AMD EPYC)."]}}